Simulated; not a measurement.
{"formula": "TiGeSi", "space_group": "C2/c", "property": "core-level binding energy in X-ray photoemission", "of": {"line": "Ge 3d5/2"}, "method": {"name": "HSE06 without the valence electrons' spin–orbit coupling, with a core electron lifted to the Fermi level on one atom in a supercell of 30 atoms, and the valence electrons relaxed (ΔSCF)", "program": "dft", "known_error": "In our tests without moments, this calculation in HSE06 put 15 measured lines of elements past Ti too low by 0.4 to 2.8 eV, so only differences between one element's crystals should be set against measurements."}, "notes": ["The energies are the calculation's own, with no measured line to set their scale. In the supercell, the DFT code's search for a lower state of the electrons was off. Satellites, vibrations and surfaces are left out."], "values": {"binding_energy_from_the_fermi_level_eV": 28.64, "counted_from": "the Fermi level"}, "structure": {"cell": {"a": 4.901, "b": 8.438, "c": 4.963, "beta": 119.43}, "sites": [["Ti", "4e", 0, 0.1237, 0.25], ["Ge", "4e", 0, 0.7927, 0.25], ["Si", "4e", 0, 0.4634, 0.25]], "relaxed_in": "r²SCAN", "starting_structure": "an ordered model of a disordered alloy, made by putting other elements into a structure from the Materials Project or the Crystallography Open Database and relaxing it with the learned potential PET-OMat"}, "ground_state": {"method": "r²SCAN", "program": "dft", "energy_above_hull_meV_per_atom": 96, "magnetic_order": "none"}, "notes_on_the_results": {"notes": ["The same calculation in plain r²SCAN gives 29.51 eV. Part of that difference is the core's own, and alike in all of the element's crystals.", "The remaining notes are on the crystal's structure and ground state.", "Another structure of this formula, one from Alexandria in space group Cmcm, lies 40 meV per atom below the crystal."]}, "run_times": {"this_property": ["HSE06 single point (6 atoms, 240 k-points): 5.9 min on 16 vCPUs (AMD EPYC).", "HSE06 ΔSCF core-level binding energy from a ground state and a spin-polarised core-hole run (30 atoms, 48 k-points): 16 min on 32 vCPUs (AMD EPYC).", "r²SCAN single point (6 atoms, 240 k-points): 6 s on 4 vCPUs (AMD EPYC).", "r²SCAN ΔSCF core-level binding energy from a ground state and a spin-polarised core-hole run (30 atoms, 48 k-points): 75 s on 16 vCPUs (AMD EPYC).", "Together these used 10 vCPU-hours."]}}